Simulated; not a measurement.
{"fragment": "CH3F", "formula": "CH3F", "face": "Mo₃Si(110)", "about": "Part of a network of reactions for the thermal atomic layer deposition of Mo3Si on itself. The slab was cut from the crystal at rev-vdW-DF2's lattice (a = 4.891 Å), and is 6.7 Å thick, with its lowest 44% of atoms held and Si outermost. In rev-vdW-DF2 it had the lowest surface energy of 15 endings of 5 low-index faces that aren't polar, each in its smallest cell, at chemical potentials midway between those of the film's equilibria with its two neighbouring solids. In rev-vdW-DF2's tests of this slab with Cl, CO and an adatom, a finer k-mesh than the energies' moved an energy of adsorption by up to 0.008 eV (0.5%), a wider cell (where the site was the same) by 0.005 eV (0.3%), and more held layers by 0.05 eV (3.1%), where the percentages are of those energies' mean size.", "method": "Plane-wave PAW DFT. rev-vdW-DF2 made the structures and vibrations, from starts that learned potentials proposed, and r²SCAN+rVV10, optB88-vdW and RPBE are single points on those structures. optB88-vdW is close kin to rev-vdW-DF2, so their agreement shows little, and RPBE has no dispersion, so it binds large fragments too weakly. A star marks what is adsorbed. Each fragment is alone in its cell on a clean face, where a film that grows is crowded and rough. Energies are electronic, with no zero-point energy unless they say so. The slab is Mo48Si24, with its lowest 32 atoms held, in a cell of 1.35 nm² by 25 Å, with a dipole correction. Its k-mesh is 2×2 shifted for structures and 3×3 shifted for energies, which are extrapolated from a Gaussian smearing of 0.2 eV. Each energy had a search for lower electronic states. rev-vdW-DF2's also tested for a magnet, and the other methods have spin only where it found one. Free molecules and solids were relaxed in rev-vdW-DF2 too, in cells and meshes of their own, and each method has one cutoff for them and the slab. Atoms count as bonded within 1.22 times the sum of their covalent radii plus 0.1 Å, and hollows of different stacking aren't told apart. Wavenumbers are with the slab held still, so by the reduced mass the stretch of a bond to one of its atoms is too low, by up to about half where that atom is much the lighter.", "search": "The learned potential PET-MAD relaxed 40 starts, which were made by docking it at random sites. It then tried 16 changes to the lowest. Another learned potential relaxed 96 more starts. DFT relaxed 5 of the proposed structures.", "known_errors": ["Against 9 binding energies of H, O and small molecules on Ru, Rh and Ir, derived from measurements, the mean absolute error was 0.33 eV (29% of the mean size) in rev-vdW-DF2, 0.49 (43%) in r²SCAN+rVV10, 0.33 (29%) in optB88-vdW and 0.29 (25%) in RPBE. In rev-vdW-DF2, all of them were too strong. RPBE's error is mostly that of NH₃ and two alkanes, which it binds too weakly or not at all. In rev-vdW-DF2, 7 differences between them of over 0.2 eV (0.61 on average) were 25% off, and 100% had the right sign. So rev-vdW-DF2 missed our pass mark (0.2 eV and 25%, with differences under 50% off and 85% right in sign). Trends between faces are barely tested. No measured case had a halogen, a precursor or a large ligand, or was on Mo or a compound.", "A random 75 early fragments were searched again, about three times as hard and from another seed. In rev-vdW-DF2 that found a state over 0.1 eV lower (3% of a mean formation energy) in 6 of them, by at most 0.8 eV. The larger ones among them had had about 50 to 65 starts on PET-MAD, where later ones have 112."], "adsorption_energy_eV": {"reaction": "CH3F(g) → CH3F*", "rev-vdW-DF2": -0.3, "r²SCAN+rVV10": -0.4, "optB88-vdW": -0.35, "RPBE": 0.13, "range": "0.53 eV, 180% of their mean size (0.10 eV without RPBE)", "signs": "differ, but only by RPBE's"}, "formation_energy_eV": {"reaction": "CH4(g) + HF(g) → CH3F* + H2(g)", "rev-vdW-DF2": 0.81, "r²SCAN+rVV10": 0.81, "optB88-vdW": 0.72, "RPBE": 1.34, "range": "0.62 eV, 67% of their mean size (0.09 eV without RPBE)", "signs": "agree"}, "desorption": {"about": "Whole, by detailed balance with an ideal gas, assuming that every collision sticks with no barrier, on 15 sites a nm². It may react sooner. The adsorbate's atoms vibrate harmonically on a rigid slab, with imaginary modes and those under 50 cm⁻¹ raised to that, which understates the entropy of what is loosely bound.", "°C": [200, 300, 400], "rev-vdW-DF2_zero_point_change_on_adsorbing_eV": 0.03, "free_energy_of_adsorption_at_10_Pa_eV": {"rev-vdW-DF2": [0.76, 0.96, 1.17], "r²SCAN+rVV10": [0.67, 0.87, 1.07], "optB88-vdW": [0.71, 0.91, 1.12]}, "log10_rate_constant_per_s": {"rev-vdW-DF2": [12.2, 12.6, 12.8], "r²SCAN+rVV10": [11.2, 11.8, 12.1], "optB88-vdW": [11.7, 12.1, 12.4], "range": [1.0, 0.8, 0.7]}, "unbound_at_this_structure_or_too_weakly_bound_for_a_rate_in": ["RPBE"]}, "in_rev-vdW-DF2": {"bonded": "F to 1 Mo", "bonds_to_the_slab_Å": {"F5–Mo(s)": [2.56]}, "own_bonds_Å": {"C1–H2": 1.1, "C1–H3": 1.1, "C1–H4": 1.1, "C1–F5": 1.42}, "bader_charge_e": -0.04, "bader_charges_e": {"C1": 0.49, "H2": 0.04, "H3": 0.05, "H4": 0.04, "F5": -0.67}, "work_function_eV": {"clean": 4.7, "with_it": 4.29}, "d_band_centre_of_the_bonded_atoms_when_clean_eV": -0.28, "largest_move_of_a_slab_atom_Å": 0.06, "wavenumbers_cm-1": "58 66 88 99 114 165 928 1139 1143 1413 1424 1429 2950 3043 3063", "poses_and_their_eV_above_it_on_the_structures_mesh": [["F to 1 Mo", 0.0], ["no bond to the slab", 0.11]], "structure_Å": "C1 0.00 0.00 2.71; H2 1.05 -0.05 2.39; H3 -0.11 -0.19 3.78; H4 -0.44 0.96 2.42; F5 -0.71 -1.03 2.03; Mo(s) -0.83 -1.19 -0.52"}, "run_times": ["a search for a fragment's poses with the learned potential PET-MAD (77 atoms): 277 s on 16 vCPUs (AMD EPYC).", "relaxations with a learned potential, and not DFT (77 atoms): 14 s on one shared H100.", "rev-vdW-DF2 relaxation of a slab, 6 runs (72 to 77 atoms): 31 to 229 s each on 16 vCPUs (AMD EPYC, Intel Xeon).", "rev-vdW-DF2 single point on a slab, with a search for lower electronic states, 3 runs (72 to 77 atoms): 15 to 394 s each on 16 vCPUs (AMD EPYC).", "r²SCAN+rVV10 single point on a slab, with a search for lower electronic states, 2 runs (72 to 77 atoms): 108 to 206 s each on 16 vCPUs (AMD EPYC).", "optB88-vdW single point on a slab, with a search for lower electronic states, 2 runs (72 to 77 atoms): 43 to 83 s each on 16 vCPUs (AMD EPYC, Intel Xeon).", "RPBE single point on a slab, with a search for lower electronic states, 2 runs (72 to 77 atoms): 35 to 60 s each on 16 vCPUs (AMD EPYC).", "rev-vdW-DF2 force constants of an adsorbate by finite differences in the DFT code (77 atoms): 578 s on 16 vCPUs (AMD EPYC)."]}